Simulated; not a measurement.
{"formula": "AlCrTaO6", "space_group": "P4_2nm", "property": "effective masses", "method": {"name": "r²SCAN+U without spin–orbit coupling or phonons, as the bare bands' conductivity masses, averaged over each edge's carriers at 300 K", "program": "The DFT code and BoltzTraP2 26.3.1"}, "notes": ["A carrier's mass is the harmonic mean over directions.", "The distance to the next band is the least at one k-point, among the states within 0.1 eV of the edge.", "A density-of-states mass is that of one band with both spins which would hold as many carriers.", "The moments are held in their order, which a real crystal may have lost at 300 K. Another order, even of nearly the same energy, can halve or double a heavy mass.", "These masses can depend strongly on the U, and with the same U two codes differed by a quarter in one of our tests. Real carriers in such a crystal may hop as small polarons, which are left out.", "Coordinates of k are in the reciprocal axes of the conventional cell.", "The remaining notes are on the crystal's structure and ground state.", "r²SCAN+U can choose the wrong magnetic order, or give one to a crystal that really has none."], "caution": "Some of these results are doubtful; see the notes after them.", "structure": {"cell": {"a": 4.515, "c": 8.84}, "sites": [["Al", "2a", 0, 0, 0], ["Cr", "2a", 0, 0, 0.331], ["Ta", "2a", 0, 0, 0.6618], ["O", "4c", 0.1904, 0.1904, 0.165], ["O", "4c", 0.2019, 0.2019, 0.8368], ["O", "4c", 0.2029, 0.2029, 0.4971]], "relaxed_in": "r²SCAN+U (U = 1 eV on Cr)", "starting_structure": "a calculated one from the Alexandria database"}, "values": {"electron_mass_mₑ": 5.7, "electron_masses_by_direction_mₑ": {"in the ab plane": 6.8, "along c": 4.3}, "electron_density_of_states_mass_mₑ": 7.0, "effective_density_of_conduction_states_at_300_K_per_cm3": 4.7e+20, "conduction_bottom_at": "near k = (0.25, 0, 0)", "distance_to_the_next_conduction_band_of_its_spin_eV": 0.0, "distance_to_the_conduction_bottom_of_the_other_spin_eV": 1.77, "hole_mass_mₑ": 2.1, "hole_masses_by_direction_mₑ": {"in the ab plane": 1.9, "along c": 2.7}, "hole_density_of_states_mass_mₑ": 1.7, "effective_density_of_valence_states_at_300_K_per_cm3": 5.7e+19, "valence_top_at": "Z", "distance_to_the_next_valence_band_of_its_spin_eV": 0.0, "distance_to_the_valence_top_of_the_other_spin_eV": 0.19}, "ground_state": {"method": "r²SCAN+U", "program": "dft", "energy_above_hull_meV_per_atom": 59, "magnetic_order": "ferromagnetic"}, "notes_on_the_results": {"notes": ["Two bands of one spin meet at the valence top, to within 5 meV.", "HSE06 puts the valence top at Γ, so the holes' masses may differ from these.", "The gap of these bands, 0.41 eV, is well under HSE06's, 1.69, but HSE06 can overstate the gaps of such compounds, so either may be the nearer.", "The real crystal may be a metal, without these band edges.", "The remaining notes are on the crystal's structure and ground state.", "In our tests on oxides of tetravalent or pentavalent Cr, so narrow a gap in r²SCAN with a U was typically a quarter of HSE06's. So it may be several times too narrow, though the only one that we could set against measurement was too wide."], "on_the_method": {"known_error": "We have no test on magnets or on bands as narrow as its electrons', whose masses depend strongly on the functional and the U, and whose real carriers often hop as small polarons."}}, "run_times": {"this_property": ["r²SCAN+U single point with band energies, 6 runs (18 atoms, 256 k-points, spin-polarised): from 14 s (bands at 1 k-point) to 59 s (bands at 320 k-points) on 16 vCPUs (AMD EPYC), summing to 3.6 min.", "BoltzTraP2, band interpolation and Boltzmann transport (18 atoms, 8 bands, 326 irreducible k-points): 4 s on 4 vCPUs (AMD EPYC).", "Together these used 58 vCPU-minutes."]}}